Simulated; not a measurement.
{"formula": "Y3Fe2Al3O12", "space_group": "Ia-3d", "property": "orbital make-up of the electronic states", "method": {"name": "r²SCAN+U (U = 2.5 eV on Fe), with Löwdin's projections of the states", "program": "our DFT code", "known_error": "In our tests on eleven compounds of Cr to Ni, VASP's U, which acts on other orbitals than our DFT code's, gave the d states 1 to 9 points more of the valence edge, in one made the lowest empty state another band's, and moved the d states' centre up by up to 0.4 eV and the anion's p down by up to 0.6 in the five where those were compared, while another choice of orbitals often changes a share by 10 to 60% of itself."}, "notes": ["Our DFT code projects the states on free atoms' orbitals, made orthogonal by Löwdin's method, and our own script averages over energy, so counts and shares are approximate.", "A shell's centre is the mean energy of the middle 80% of its filled states, over all its element's atoms, and its marks are the means around their 10% and 90% points. Its count includes its share of the bonds, so a formally empty shell has one too.", "What a shell has below the lowest energy that is counted, as in the 2s bands of N, O and F, is left out, so its count can be short.", "Energies are from the valence-band top, and states are counted down to −12 eV. A shell may have gaps between its marks, so its centre is a mean and needn't be a level. Weight in a distant band can pull a mark far out, and the centre too.", "The U lowers the filled states of the shell that it acts on and raises the empty ones, so these figures depend on its size.", "The shares of the highest filled and the lowest empty state are means over any states that are degenerate with them. Those within 0.3 eV can differ, since a flatter band nearby can outweigh that state.", "The rest of the states lies in shells that aren't named, such as most elements' outer s, or in no orbital, as between the atoms. Most metals' empty p shells aren't projected on, so their neighbours' counts and shares take in part of that weight.", "The d shell of Y is wide enough to take in part of the neighbours' states, so its weight in the filled states can be too high.", "The remaining notes are on the crystal's structure and ground state.", "In our tests on oxides, the gap in r²SCAN with a U missed measured ones by 0.5 eV on average, and was about as often too wide as too narrow.", "r²SCAN+U can choose the wrong magnetic order, or give one to a crystal that really has none."], "values": {"filled_shells": {"Y 4d": {"electrons_per_atom": 1.1, "centre_eV": -2.91, "lower_mark_eV": -5.0, "upper_mark_eV": -1.2}, "Fe 3d": {"electrons_per_atom": 5.6, "centre_eV": -5.47, "lower_mark_eV": -6.5, "upper_mark_eV": -1.6}, "Al 3p": {"electrons_per_atom": 0.7, "centre_eV": -3.38, "lower_mark_eV": -5.0, "upper_mark_eV": -1.7}, "O 2p": {"electrons_per_atom": 5.1, "centre_eV": -2.36, "lower_mark_eV": -4.6, "upper_mark_eV": -0.8}}, "shares_within_0.3_eV_of_the_valence_band_top_percent": {"O 2p": 78, "Fe 3d": 16, "Y 4d": 2, "Al 3p": 1, "the rest": 4}, "shares_within_0.3_eV_of_the_conduction_band_bottom_percent": {"Fe 3d": 91, "O 2p": 7, "Y 4d": 1, "the rest": 1}, "shares_of_the_highest_filled_state_percent": {"O 2p": 79, "Fe 3d": 16, "Al 3p": 1, "Y 4d": 1, "the rest": 3}, "shares_of_the_lowest_empty_state_percent": {"Fe 3d": 92, "O 2p": 5, "the rest": 2}}, "structure": {"cell": {"a": 12.197}, "sites": [["Y", "24c", 0.125, 0, 0.25], ["Fe", "16a", 0, 0, 0], ["Al", "24d", 0.375, 0, 0.25], ["O", "96h", 0.0311, 0.0549, 0.654]], "relaxed_in": "r²SCAN+U (U = 2.5 eV on Fe)", "starting_structure": "a calculated one from the Open Quantum Materials Database"}, "ground_state": {"method": "r²SCAN+U", "program": "our DFT code", "energy_above_hull_meV_per_atom": 5, "magnetic_order": "antiferromagnetic"}, "run_times": {"this_property": ["Our DFT code, r²SCAN+U single point with density of states (80 atoms, 3×3×3 k-mesh, 7×7×7 k-mesh for the density of states, spin-polarised): 5.5 min on 16 vCPUs (AMD EPYC)."]}}